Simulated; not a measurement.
{"formula": "CaAgIn2", "space_group": "Cmcm", "property": "electric field gradients and quadrupole couplings", "method": {"name": "r²SCAN", "program": "dft", "known_error": "In our tests on 74 crystals, 83 quadrupole couplings of various elements lay typically 10% from the measured ones, and within 25% four times in five, though small ones can be far off."}, "notes": ["The gradients are for atoms at rest. Vzz is the tensor's principal value of largest size. A coupling is the size of eQVzz/h, for the isotope's tabulated quadrupole moment Q (Stone, IAEA, INDC(NDS)-0833, 2021).", "Spin–orbit coupling is left out, which can move the gradients at and beside In. In our tests it moved some heavy elements' by next to nothing, and Bi's in Bi₂Se₃ by over half."], "caution": "Some of these results are doubtful; see the notes after them.", "structure": {"cell": {"a": 4.687, "b": 10.896, "c": 7.538}, "sites": [["Ca", "4c", 0, 0.0786, 0.25], ["Ag", "4c", 0, 0.7913, 0.25], ["In", "8f", 0, 0.3663, 0.0525]], "relaxed_in": "r²SCAN", "starting_structure": "a calculated one from the Alexandria database"}, "values": {"sites": {"Ca": {"Vzz_1e21_V_per_m2": 1.25, "asymmetry": 0.48, "isotope": "43Ca", "quadrupole_coupling_size_MHz": 1.23, "highest_NQR_line_MHz": 0.258}, "Ag": {"Vzz_1e21_V_per_m2": -2.88, "asymmetry": 0.43}, "In": {"Vzz_1e21_V_per_m2": 6.16, "asymmetry": 0.84, "Vzz_axis": "at 44° to its shortest bond (to Ag)", "isotope": "115In", "quadrupole_coupling_size_MHz": 115, "highest_NQR_line_MHz": 18.0}}}, "ground_state": {"method": "r²SCAN", "program": "dft", "energy_above_hull_meV_per_atom": 5, "magnetic_order": "none"}, "notes_on_the_results": {"notes": ["By Löwdin's projections, In's p orbital along the axis of Vzz holds 0.73 electrons, and the two across it 0.85 each on average. These counts move charge from anions to cations, so they compare only between sites with like neighbours, and to about 0.03 electron. In our tests an imbalance of under 0.2 electron followed the gradient poorly.", "At Ca and Ag, a coarser mesh of k-points may change the gradient by up to a quarter, or by 0.04 × 10²¹ V/m² where it is small.", "Where the asymmetry is near 1, Vzz's sign and axis say little."]}, "run_times": {"this_property": ["r²SCAN single point with electric field gradients, 2 runs (8 atoms): 11 s (960 k-points) and 17 s (2,160 k-points) on 16 vCPUs (AMD EPYC).", "r²SCAN single point (8 atoms, 540 k-points): 28 s on 4 vCPUs (AMD EPYC).", "Together these used 9.3 vCPU-minutes."]}}